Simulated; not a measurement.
{"material": "I4/mmm MoSi₂(110) on Pm-3m LaB₆(111)", "family": "joints between two conductors", "design": {"substrate": "LaB6", "film": "MoSi2", "fit": 1}, "method": "One abrupt interface between two stoichiometric slabs in vacuum, at 0 K, with the film strained to the substrate. Indices are on the axes of each space group's standard setting. Each crystal was relaxed beforehand in r²SCAN+rVV10 in VASP. The learned potential PET-MAD ranked its faces and endings, and with D3 chose the arrangement, and but for magnetic metals and some other magnets set the film's thinning and inner displacements and each slab's far face, which DFT holds as they are. r²SCAN+rVV10 in our DFT code (PAW, 480 eV, dipole correction) relaxed up to 6 Å on each side of the interface, and the same atoms of each slab alone, for up to three pairs of endings. The values are those of the pair with the highest work of separation less the cost of its two cuts, which is the potential's less what the bare slabs gain in DFT.", "check_against_measurements": {"summary": "The works were compared with published values for 30 pairs. The 6 pairs of solid elements, whose values rest on estimated surface energies, were 0.27 J/m² off (root mean square), but the 24 of a metal on a carbide, nitride or boride, mostly measured as liquid drops and then raised by 28% (the median by which the solid metals' calculated surface energies exceed their liquids' measured surface tensions), were 1.3 J/m² too high on average, and their differences hardly beat predicting none (1.15 against 1.26 J/m²). The work functions of 41 faces, nearly all of elements, were 0.31 eV off, and 0.11 eV too low on average. Works between other compounds, and the distance, are unchecked. About a fifth of the library was added after this comparison: most of its magnets, ordered alloys and semimetals, every crystal of over 24 atoms, and those with Pr, Nd or a noble gas.", "properties": {"work of separation": {"bar": "missed, with an error in a change of 1.18 J/m², against a bar of 0.45 and 1.44 for predicting no change", "least_change_taken_as_resolved": "1.45 J/m²"}, "contact potential": {"bar": "missed, with an error in a change of 0.41 eV, against a bar of 0.30 and 0.82 for predicting no change", "least_change_taken_as_resolved": "0.45 eV"}}}, "warnings": ["Nothing tests how far the two crystals would react in time, or whether this interface could be grown. Other faces, endings or oxygen contents can give very different values."], "substrate": {"formula": "LaB6", "space_group": "Pm-3m", "lattice_lengths_A": [4.148, 4.148, 4.148], "face": "(111)", "cells_in_the_ending": 1, "outer_planes_before_relaxing": "B₃, La at 0.5 Å, B₃ at 1.0 Å, B₃ at 2.4 Å", "on_the_relaxed_bare_face": "each element's outermost atom lies at a depth of 0.0 Å for B and 0.4 Å for La", "bare_work_function_eV": 3.87}, "film": {"formula": "MoSi2", "space_group": "I4/mmm", "lattice_lengths_A": [3.198, 3.198, 7.817], "face": "(110)", "cells_in_the_ending": 1, "outer_planes_before_relaxing": "MoSi₂, MoSi₂ at 2.3 Å", "on_the_relaxed_bare_face": "each element's outermost atom lies at a depth of 0.0 Å for Si and 0.1 Å for Mo", "note": "The lattice lengths are the unstrained crystal's, and the bare levels the strained film's.", "bare_work_function_eV": 4.15}, "fit": "7 cells of MoSi₂(110) on 4 of LaB₆(111), with [2-2-1] along [10-1], in 119.2 Å² and 266 atoms; the film is strained by −1.8% and −1.9% in the plane and +0.6% along its normal", "values": {"work_of_separation_J_per_m2": 2.17, "shortest_distance_across_A": 2.08, "contact_potential_eV": 0.28}, "standard_errors": {}, "definitions": {"work_of_separation_J_per_m2": "The energy to part the interface into two relaxed slabs, with the film still strained.", "shortest_distance_across_A": "The shortest distance between an atom of the substrate and one of the film.", "contact_potential_eV": "The film's work function less the substrate's, on the bare faces that join."}, "search": ["the learned potential PET-MAD, with D3's dispersion, relaxed 32 placings, and has a work of separation of 2.35 J/m² for this one", "LaB₆ ends, before relaxing and in one cell of its face, in B₃, La at 0.5 Å, B₃ at 1.0 Å, B₃ at 2.4 Å", "MoSi₂ ends, before relaxing and in one cell of its face, in MoSi₂, MoSi₂ at 2.3 Å"], "other_endings": [], "bonding": "shortest distance across 2.08 Å (Si–B, the film's atom first); contacts within 1.17 times their covalent radii and 0.7 Å of both atoms' shortest: Si–B 7.6 per nm² at 2.08–2.24 Å, Mo–B 10.1 per nm² at 2.36–2.71 Å, Si–La 4.2 per nm² at 2.84–3.54 Å, Mo–La 2.5 per nm² at 3.11–3.14 Å", "structure": {"cell_A": [[11.732, 0.0, 0.0], [-5.866, 10.16, 0.0], [0.0, 0.0, 38.4]], "symbols": "B B B La B B B B B B La B B B B B B La B B B B B B La B B B B B B La B B B B B B La B B B B B B La B B B B B B La B B B B B B La B B B B B B La B B B B B B La B B B B B B La B B B B B B La B B B B B B La B B B B B B La B B B B B B La B B B B B B La B B B B B B La B B B B B B La B B B B B B La B B B Mo Si Si Mo Si Si Mo Si Si Mo Si Si Mo Si Si Mo Si Si Mo Si Si Mo Si Si Mo Si Si Mo Si Si Mo Si Si Mo Si Si Mo Si Si Mo Si Si Mo Si Si Mo Si Si Mo Si Si Mo Si Si Mo Si Si Mo Si Si Mo Si Si Mo Si Si Mo Si Si Mo Si Si Mo Si Si Mo Si Si Mo Si Si Mo Si Si Mo Si Si Mo Si Si Mo Si Si Mo Si Si Mo Si Si Mo Si Si Mo Si Si Mo Si Si Mo Si Si Mo Si Si Mo Si Si Mo Si Si Mo Si Si Mo Si Si", "substrate_atoms": 140, "positions_from_the_learned_potential_A": [[5.06, 0.46, 7.31], [2.94, 4.15, 7.31], [0.81, 0.46, 7.31], [-0.01, 3.38, 7.72], [3.8, 1.2, 8.04], [2.93, 2.69, 8.04], [2.07, 1.2, 8.04], [2.06, 2.2, 9.52], [2.93, 0.69, 9.52], [3.8, 2.2, 9.52], [5.87, 10.15, 10.08], [0.88, 2.88, 10.5], [-0.0, 4.4, 10.5], [-0.88, 2.88, 10.5], [-0.88, 3.9, 11.94], [-0.0, 2.37, 11.94], [0.88, 3.9, 11.94], [2.93, 1.69, 12.42], [-2.05, 4.56, 12.91], [0.0, 1.02, 12.92], [2.04, 4.57, 12.91], [4.99, 0.51, 14.38], [2.92, 4.05, 14.33], [0.89, 0.5, 14.34], [0.01, 3.37, 14.99], [3.83, 1.17, 15.4], [2.92, 2.66, 15.33], [2.08, 1.15, 15.36], [2.07, 2.17, 16.8], [2.98, 0.64, 16.92], [3.79, 2.23, 16.8], [0.03, 0.06, 17.07], [0.88, 2.91, 17.71], [-0.01, 4.36, 17.66], [-0.83, 2.9, 17.65], [2.13, 5.54, 7.31], [0.0, 9.23, 7.31], [-2.12, 5.54, 7.31], [-2.94, 8.46, 7.72], [0.86, 6.28, 8.04], [0.0, 7.77, 8.04], [-0.86, 6.28, 8.04], [-0.87, 7.28, 9.52], [0.0, 5.77, 9.52], [0.87, 7.28, 9.52], [8.8, 5.07, 10.08], [-2.05, 7.96, 10.5], [-2.93, 9.48, 10.5], [-3.81, 7.96, 10.5], [-3.81, 8.98, 11.94], [-2.93, 7.45, 11.94], [-2.05, 8.98, 11.94], [0.0, 6.77, 12.42], [-4.99, 9.67, 12.91], [-2.92, 6.09, 12.91], [-0.88, 9.66, 12.94], [2.05, 5.61, 14.33], [0.0, 9.16, 14.38], [-2.03, 5.59, 14.33], [-2.93, 8.46, 15.01], [0.89, 6.31, 15.33], [0.01, 7.82, 15.39], [-0.84, 6.28, 15.31], [-0.91, 7.23, 16.78], [0.03, 5.78, 16.78], [0.88, 7.33, 16.9], [-2.86, 5.03, 17.04], [-2.2, 7.7, 17.75], [-2.92, 9.34, 17.91], [-3.87, 7.82, 17.76], [10.93, 0.46, 7.31], [8.8, 4.15, 7.31], [6.67, 0.46, 7.31], [5.86, 3.38, 7.72], [9.66, 1.2, 8.04], [8.8, 2.69, 8.04], [7.94, 1.2, 8.04], [7.93, 2.2, 9.52], [8.8, 0.69, 9.52], [9.67, 2.2, 9.52], [0.0, 10.15, 10.08], [6.74, 2.88, 10.5], [5.86, 4.4, 10.5], [4.99, 2.88, 10.5], [4.99, 3.9, 11.94], [5.87, 2.37, 11.94], [6.75, 3.9, 11.94], [8.8, 1.69, 12.42], [3.8, 4.56, 12.91], [5.86, 1.02, 12.94], [7.93, 4.57, 12.91], [10.84, 0.53, 14.34], [8.78, 4.06, 14.34], [6.74, 0.51, 14.38], [5.87, 3.37, 15.03], [9.64, 1.22, 15.33], [8.75, 2.71, 15.35], [7.89, 1.2, 15.4], [7.88, 2.2, 16.92], [8.84, 0.69, 16.8], [9.65, 2.21, 16.79], [0.02, 10.15, 17.19], [6.63, 2.96, 17.95], [5.74, 4.51, 17.77], [4.82, 3.11, 17.8], [7.99, 5.54, 7.31], [5.87, 9.23, 7.31], [3.74, 5.54, 7.31], [2.93, 8.46, 7.72], [6.73, 6.28, 8.04], [5.87, 7.77, 8.04], [5.01, 6.28, 8.04], [5.0, 7.28, 9.52], [5.87, 5.77, 9.52], [6.73, 7.28, 9.52], [2.94, 5.07, 10.08], [3.81, 7.96, 10.5], [2.93, 9.48, 10.5], [2.05, 7.96, 10.5], [2.05, 8.98, 11.94], [2.93, 7.45, 11.94], [3.81, 8.98, 11.94], [5.87, 6.77, 12.42], [0.88, 9.66, 12.94], [2.92, 6.09, 12.9], [4.98, 9.67, 12.91], [7.93, 5.59, 14.32], [5.86, 9.16, 14.32], [3.81, 5.58, 14.31], [2.93, 8.47, 15.01], [6.74, 6.26, 15.27], [5.86, 7.79, 15.26], [4.98, 6.27, 15.27], [4.99, 7.28, 16.69], [5.86, 5.78, 16.71], [6.72, 7.28, 16.69], [2.86, 5.09, 17.03], [3.94, 8.02, 17.74], [3.18, 9.52, 17.8], [2.16, 8.0, 17.91], [2.49, 6.28, 31.0], [0.8, 4.33, 31.09], [4.18, 8.23, 31.09], [4.17, 4.83, 28.8], [3.32, 7.25, 28.84], [1.66, 5.32, 28.84], [2.49, 6.28, 26.56], [0.81, 4.34, 26.56], [4.17, 8.23, 26.56], [4.17, 4.83, 24.29], [3.33, 7.25, 24.31], [1.66, 5.33, 24.31], [2.49, 6.26, 22.06], [0.82, 4.35, 22.07], [4.15, 8.21, 21.99], [4.21, 4.75, 19.77], [3.3, 7.14, 19.55], [1.67, 5.29, 19.89], [-1.7, 4.83, 31.0], [8.35, 2.88, 31.09], [-0.01, 6.78, 31.09], [-0.02, 3.38, 28.8], [-0.87, 5.8, 28.84], [9.2, 3.87, 28.84], [-1.7, 4.83, 26.56], [8.35, 2.89, 26.56], [-0.02, 6.78, 26.56], [-0.03, 3.38, 24.31], [-0.87, 5.8, 24.32], [9.2, 3.88, 24.31], [-1.69, 4.84, 22.06], [8.35, 2.9, 22.06], [-0.02, 6.78, 22.06], [-0.04, 3.38, 19.82], [-0.83, 5.8, 19.78], [9.2, 3.91, 19.91], [5.85, 3.38, 31.0], [4.16, 1.43, 31.09], [7.53, 5.33, 31.09], [7.52, 1.93, 28.8], [6.68, 4.34, 28.84], [5.01, 2.42, 28.84], [5.84, 3.38, 26.56], [4.16, 1.44, 26.56], [7.52, 5.33, 26.56], [7.52, 1.93, 24.31], [6.67, 4.34, 24.29], [5.01, 2.43, 24.29], [5.85, 3.38, 22.0], [4.16, 1.44, 22.05], [7.53, 5.34, 22.02], [7.52, 1.95, 19.89], [6.77, 4.39, 19.59], [5.02, 2.32, 19.68], [-0.86, 9.18, 31.0], [-2.55, 7.24, 31.09], [6.7, 0.97, 31.09], [0.81, 7.73, 28.8], [-0.03, 10.15, 28.84], [-1.7, 8.22, 28.84], [-0.86, 9.19, 26.56], [-2.54, 7.24, 26.56], [6.68, 0.97, 26.56], [0.81, 7.73, 24.31], [-0.04, 10.15, 24.32], [-1.7, 8.22, 24.32], [-0.87, 9.2, 22.09], [-2.54, 7.27, 22.01], [6.7, 0.98, 22.09], [0.82, 7.73, 19.88], [-0.02, 10.16, 20.02], [-1.62, 8.29, 19.63], [6.68, 7.73, 31.0], [4.99, 5.78, 31.09], [-3.36, 9.68, 31.09], [-3.38, 6.28, 28.8], [-4.22, 8.7, 28.84], [5.85, 6.77, 28.84], [6.68, 7.73, 26.56], [5.0, 5.79, 26.56], [-3.37, 9.68, 26.56], [-3.38, 6.28, 24.3], [-4.22, 8.69, 24.31], [5.85, 6.78, 24.29], [6.67, 7.73, 22.03], [5.0, 5.78, 22.02], [-3.38, 9.66, 22.01], [-3.33, 6.39, 19.78], [-4.31, 8.74, 19.58], [5.84, 6.77, 19.85], [1.66, 1.93, 31.0], [5.83, 10.14, 31.09], [3.34, 3.88, 31.09], [3.33, 0.48, 28.8], [2.49, 2.89, 28.84], [0.82, 0.97, 28.84], [1.65, 1.93, 26.56], [5.84, 10.15, 26.56], [3.33, 3.87, 26.56], [3.32, 0.48, 24.3], [2.49, 2.89, 24.31], [0.82, 0.97, 24.31], [1.63, 1.93, 22.04], [5.81, 10.13, 22.07], [3.34, 3.86, 22.0], [3.29, 0.47, 19.86], [2.44, 2.84, 19.71], [0.76, 0.94, 19.93], [9.2, 0.48, 31.0], [1.64, 8.69, 31.09], [-0.85, 2.43, 31.09], [5.0, 9.18, 28.8], [10.03, 1.44, 28.84], [2.49, 9.67, 28.84], [9.19, 0.48, 26.56], [1.65, 8.69, 26.56], [-0.86, 2.42, 26.56], [5.0, 9.18, 24.3], [10.02, 1.43, 24.31], [2.5, 9.67, 24.31], [9.2, 0.47, 22.06], [1.65, 8.69, 22.03], [-0.87, 2.41, 22.05], [4.89, 9.17, 19.78], [9.99, 1.48, 19.77], [2.41, 9.71, 19.69]], "relaxed_positions_A": [[5.06, 0.46, 7.31], [2.94, 4.15, 7.31], [0.81, 0.46, 7.31], [-0.01, 3.38, 7.72], [3.8, 1.2, 8.04], [2.93, 2.69, 8.04], [2.07, 1.2, 8.04], [2.06, 2.2, 9.52], [2.93, 0.69, 9.52], [3.8, 2.2, 9.52], [5.87, 10.15, 10.08], [0.88, 2.88, 10.5], [-0.0, 4.4, 10.5], [-0.88, 2.88, 10.5], [-0.88, 3.9, 11.94], [0.0, 2.37, 11.94], [0.88, 3.9, 11.94], [2.93, 1.69, 12.42], [-2.05, 4.56, 12.91], [0.0, 1.02, 12.91], [2.05, 4.57, 12.9], [4.99, 0.5, 14.36], [2.93, 4.04, 14.33], [0.89, 0.5, 14.34], [0.01, 3.38, 14.86], [3.84, 1.16, 15.37], [2.93, 2.67, 15.3], [2.08, 1.14, 15.33], [2.08, 2.19, 16.76], [2.96, 0.63, 16.84], [3.8, 2.23, 16.78], [0.01, 0.1, 17.08], [0.87, 2.92, 17.62], [0.0, 4.36, 17.64], [-0.81, 2.88, 17.62], [2.13, 5.54, 7.31], [0.0, 9.23, 7.31], [-2.12, 5.54, 7.31], [-2.94, 8.46, 7.72], [0.86, 6.28, 8.04], [0.0, 7.77, 8.04], [-0.86, 6.28, 8.04], [-0.87, 7.28, 9.52], [0.0, 5.77, 9.52], [0.87, 7.28, 9.52], [8.8, 5.07, 10.08], [-2.05, 7.96, 10.5], [-2.93, 9.48, 10.5], [-3.81, 7.96, 10.5], [-3.81, 8.98, 11.94], [-2.93, 7.45, 11.94], [-2.05, 8.98, 11.94], [0.0, 6.77, 12.42], [-4.99, 9.66, 12.9], [-2.92, 6.09, 12.9], [-0.88, 9.65, 12.92], [2.06, 5.6, 14.33], [0.0, 9.15, 14.36], [-2.03, 5.59, 14.34], [-2.93, 8.46, 14.89], [0.91, 6.31, 15.34], [0.01, 7.82, 15.37], [-0.83, 6.27, 15.3], [-0.9, 7.24, 16.78], [0.02, 5.78, 16.78], [0.92, 7.32, 16.85], [-2.83, 5.03, 17.05], [-2.17, 7.72, 17.75], [-2.94, 9.36, 17.9], [-3.83, 7.81, 17.74], [10.93, 0.46, 7.31], [8.8, 4.15, 7.31], [6.67, 0.46, 7.31], [5.86, 3.38, 7.72], [9.66, 1.2, 8.04], [8.8, 2.69, 8.04], [7.94, 1.2, 8.04], [7.93, 2.2, 9.52], [8.8, 0.69, 9.52], [9.67, 2.2, 9.52], [0.0, 10.15, 10.08], [6.74, 2.88, 10.5], [5.86, 4.4, 10.5], [4.99, 2.88, 10.5], [4.99, 3.9, 11.94], [5.87, 2.37, 11.94], [6.75, 3.9, 11.94], [8.8, 1.69, 12.42], [3.8, 4.57, 12.89], [5.87, 1.02, 12.92], [7.92, 4.57, 12.9], [10.84, 0.52, 14.34], [8.79, 4.06, 14.34], [6.75, 0.51, 14.36], [5.85, 3.39, 14.89], [9.65, 1.21, 15.32], [8.75, 2.71, 15.35], [7.88, 1.18, 15.39], [7.88, 2.21, 16.87], [8.83, 0.69, 16.8], [9.66, 2.21, 16.78], [-0.02, 10.14, 17.2], [6.63, 2.93, 17.96], [5.74, 4.47, 17.76], [4.83, 3.08, 17.79], [7.99, 5.54, 7.31], [5.87, 9.23, 7.31], [3.74, 5.54, 7.31], [2.93, 8.46, 7.72], [6.73, 6.28, 8.04], [5.87, 7.77, 8.04], [5.01, 6.28, 8.04], [5.0, 7.28, 9.52], [5.87, 5.77, 9.52], [6.73, 7.28, 9.52], [2.94, 5.07, 10.08], [3.81, 7.96, 10.5], [2.93, 9.48, 10.5], [2.05, 7.96, 10.5], [2.05, 8.98, 11.94], [2.93, 7.45, 11.94], [3.81, 8.98, 11.94], [5.87, 6.77, 12.42], [0.89, 9.65, 12.93], [2.93, 6.09, 12.89], [4.98, 9.66, 12.9], [7.93, 5.59, 14.32], [5.86, 9.15, 14.33], [3.81, 5.58, 14.32], [2.95, 8.48, 14.88], [6.74, 6.25, 15.27], [5.88, 7.78, 15.27], [4.98, 6.27, 15.27], [5.0, 7.28, 16.7], [5.86, 5.76, 16.7], [6.74, 7.27, 16.7], [2.87, 5.04, 17.04], [3.95, 8.05, 17.74], [3.18, 9.52, 17.81], [2.16, 8.02, 17.92], [2.51, 6.25, 31.08], [0.82, 4.3, 31.17], [4.2, 8.2, 31.17], [4.18, 4.8, 28.88], [3.34, 7.22, 28.92], [1.67, 5.29, 28.92], [2.5, 6.25, 26.64], [0.82, 4.31, 26.64], [4.18, 8.2, 26.64], [4.19, 4.8, 24.37], [3.34, 7.21, 24.37], [1.67, 5.29, 24.36], [2.51, 6.22, 22.11], [0.83, 4.3, 22.13], [4.16, 8.18, 22.04], [4.22, 4.73, 19.82], [3.34, 7.1, 19.54], [1.7, 5.28, 19.93], [-1.68, 4.8, 31.08], [8.36, 2.85, 31.17], [0.01, 6.75, 31.17], [-0.01, 3.35, 28.88], [-0.85, 5.76, 28.92], [9.21, 3.84, 28.92], [-1.69, 4.8, 26.64], [8.37, 2.86, 26.64], [-0.01, 6.74, 26.64], [-0.01, 3.35, 24.38], [-0.85, 5.77, 24.38], [9.21, 3.84, 24.38], [-1.68, 4.8, 22.11], [8.36, 2.85, 22.1], [-0.01, 6.75, 22.11], [-0.03, 3.33, 19.8], [-0.84, 5.75, 19.84], [9.2, 3.87, 19.97], [5.86, 3.35, 31.08], [4.17, 1.4, 31.17], [7.55, 5.3, 31.17], [7.53, 1.9, 28.88], [6.69, 4.31, 28.92], [5.02, 2.38, 28.92], [5.85, 3.35, 26.64], [4.18, 1.41, 26.64], [7.53, 5.29, 26.64], [7.53, 1.9, 24.38], [6.69, 4.31, 24.36], [5.03, 2.39, 24.35], [5.88, 3.34, 22.06], [4.17, 1.42, 22.1], [7.54, 5.3, 22.07], [7.57, 1.91, 19.87], [6.8, 4.39, 19.58], [5.03, 2.29, 19.7], [-0.84, 9.15, 31.08], [-2.53, 7.2, 31.17], [6.71, 0.94, 31.17], [0.83, 7.7, 28.88], [-0.01, 10.12, 28.92], [-1.68, 8.19, 28.92], [-0.85, 9.15, 26.64], [-2.53, 7.21, 26.64], [6.7, 0.94, 26.64], [0.83, 7.7, 24.37], [-0.02, 10.12, 24.37], [-1.69, 8.19, 24.38], [-0.85, 9.16, 22.14], [-2.53, 7.24, 22.05], [6.72, 0.95, 22.12], [0.83, 7.68, 19.87], [-0.01, 10.12, 20.04], [-1.61, 8.28, 19.67], [6.7, 7.7, 31.08], [5.01, 5.75, 31.17], [-3.34, 9.65, 31.17], [-3.36, 6.25, 28.88], [-4.2, 8.67, 28.92], [5.86, 6.74, 28.92], [6.69, 7.7, 26.64], [5.01, 5.76, 26.64], [-3.36, 9.65, 26.64], [-3.36, 6.25, 24.36], [-4.21, 8.66, 24.37], [5.86, 6.74, 24.34], [6.68, 7.7, 22.1], [5.01, 5.74, 22.07], [-3.36, 9.64, 22.06], [-3.29, 6.39, 19.82], [-4.31, 8.74, 19.56], [5.86, 6.75, 19.9], [1.67, 1.89, 31.08], [5.85, 10.11, 31.17], [3.36, 3.84, 31.17], [3.34, 0.44, 28.88], [2.5, 2.86, 28.92], [0.83, 0.93, 28.92], [1.66, 1.9, 26.64], [5.85, 10.11, 26.64], [3.34, 3.84, 26.64], [3.34, 0.45, 24.37], [2.5, 2.86, 24.38], [0.83, 0.93, 24.38], [1.64, 1.9, 22.12], [5.83, 10.09, 22.12], [3.37, 3.82, 22.07], [3.28, 0.46, 19.89], [2.46, 2.85, 19.83], [0.8, 0.9, 20.0], [9.21, 0.44, 31.08], [1.66, 8.66, 31.17], [-0.83, 2.39, 31.17], [5.02, 9.15, 28.88], [10.04, 1.41, 28.92], [2.51, 9.64, 28.92], [9.21, 0.44, 26.64], [1.66, 8.66, 26.64], [-0.85, 2.39, 26.64], [5.01, 9.15, 24.38], [10.04, 1.4, 24.37], [2.51, 9.64, 24.37], [9.21, 0.44, 22.13], [1.67, 8.64, 22.06], [-0.86, 2.38, 22.12], [4.88, 9.13, 19.83], [10.04, 1.42, 19.9], [2.4, 9.65, 19.74]], "largest_force_eV_per_A": 0.013}, "run_times": ["structure search with the learned potential PET-MAD and D3 (266 atoms): 688 s on 16 vCPUs (AMD EPYC).", "r²SCAN+rVV10 relaxation of a slab in our DFT code, 3 runs (126 to 266 atoms): 64 to 933 s each on 16 vCPUs (AMD EPYC).", "r²SCAN+rVV10 single point of a slab in our DFT code (266 atoms): 286 s on 60 vCPUs (Intel Xeon).", "r²SCAN+rVV10 single point of a slab in our DFT code, 2 runs (126 to 140 atoms): 102 to 179 s each on 16 vCPUs (AMD EPYC)."]}